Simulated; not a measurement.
{"formula": "Ti3Zn2Al2", "space_group": "Cmmm", "property": "electric field gradients and quadrupole couplings", "method": {"name": "r²SCAN", "program": "dft", "known_error": "In our tests on 74 crystals, none a known magnet or with a U, 83 quadrupole couplings lay typically 10% from the measured ones, but small ones can be far off, and in four salts with nearly degenerate d orbitals Fe's Mössbauer splittings were mostly 1.6 to 3 times too large."}, "notes": ["The gradients are for atoms at rest. Vzz is the tensor's principal value of largest size. A coupling is the size of eQVzz/h, for the isotope's tabulated quadrupole moment Q (Stone, IAEA, INDC(NDS)-0833, 2021). A site's number counts its element's sites in the structure's order.", "The gradients are those of the magnetic state, whose order, uneven filling of the orbitals or slight distortion can give a site a gradient or an asymmetry that the structure's symmetry forbids. Where it makes a site's atoms differ, the largest is given. An NQR line leaves out the hyperfine field of that order, which would split it.", "The remaining notes are on the crystal's structure and ground state.", "r²SCAN can give a metal moments that are too large, or that the real one lacks, and can choose the wrong order."], "caution": "Some of these results are doubtful; see the notes after them.", "structure": {"cell": {"a": 4.156, "b": 18.433, "c": 2.841}, "sites": [["Ti", "2a", 0, 0, 0], ["Ti", "4i", 0, 0.1512, 0], ["Zn", "4j", 0, 0.2847, 0.5], ["Al", "4j", 0, 0.4241, 0.5]], "relaxed_in": "r²SCAN", "starting_structure": "a calculated one from the Alexandria database"}, "values": {"sites": {"Ti1": {"Vzz_1e21_V_per_m2": 1.41, "asymmetry": 0.81, "isotope": "49Ti", "quadrupole_coupling_size_MHz": 8.42, "highest_NQR_line_MHz": 1.68}, "Ti2": {"Vzz_1e21_V_per_m2": -4.49, "asymmetry": 0.2, "isotope": "49Ti", "quadrupole_coupling_size_MHz": 26.8, "highest_NQR_line_MHz": 5.73}, "Zn": {"Vzz_1e21_V_per_m2": 4.46, "asymmetry": 0.44, "isotope": "67Zn", "quadrupole_coupling_size_MHz": 13.1, "highest_NQR_line_MHz": 3.81}, "Al": {"Vzz_1e21_V_per_m2": -2.19, "asymmetry": 0.25, "Vzz_axis": "along a", "isotope": "27Al", "quadrupole_coupling_size_MHz": 7.75, "highest_NQR_line_MHz": 2.3}}}, "ground_state": {"method": "r²SCAN", "program": "dft", "energy_above_hull_meV_per_atom": 13, "magnetic_order": "antiferromagnetic", "kind_of_order_is_decided_in_this_method": false}, "notes_on_the_results": {"notes": ["By Löwdin's projections, Al's p orbital along the axis of Vzz holds 1.03 electrons, and the two across it 0.85 each on average. These counts move charge from anions to cations, so they compare only between sites with like neighbours, and to about 0.03 electron. In our tests an imbalance of under 0.2 electron followed the gradient poorly.", "At Ti1, Ti2 and Zn, a coarser mesh of k-points may change the gradient by up to a quarter, or by 0.04 × 10²¹ V/m² where it is small.", "Where the asymmetry is near 1, Vzz's sign and axis say little.", "The remaining notes are on the crystal's structure and ground state.", "The magnetic order is undecided, since the lowest states are too close to rank with confidence."]}, "run_times": {"this_property": ["r²SCAN single point with electric field gradients, 2 runs (14 atoms, spin-polarised): 48 s (420 k-points) and 82 s (896 k-points) on 16 vCPUs (AMD EPYC).", "r²SCAN single point (14 atoms, 440 k-points, spin-polarised): 58 s on 16 vCPUs (AMD EPYC).", "Together these used 50 vCPU-minutes."]}}